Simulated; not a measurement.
{"formula": "BiTeI", "space_group": "P3m1", "property": "cell", "units": {"volume": "Å³ per atom", "a": "Å", "c": "Å"}, "notes": ["A calculated cell leaves out zero-point and thermal expansion, unless its method names them.", "The starting structure is a calculated one from the Materials Project, with 3 atoms in the primitive cell.", "It is sometimes given in P3, a subgroup of this structure's P3m1.", "A method without structure_from relaxed the crystal itself. Its time sums all of its runs on this crystal, with any search of magnetic orders. A method with structure_from starts from that ground state, whose runs its time leaves out, and so does one with relaxed_again_from, which then relaxes the crystal by its own method. Runs on elements and free atoms, which many crystals share, are mostly left out too. Machines differ, so like runs' times can differ severalfold. K-points are counted before symmetry."], "caution": "Some of these results are doubtful; see the notes after them.", "calculated": {"the local density approximation": [{"method": "LDA", "program": "our DFT code", "values": {"volume": 35.66, "a": 4.3, "c": 6.682}, "vCPU_hours": 0.11, "longest_run": "Our DFT code, LDA relaxation (3 atoms, 450 k-points, 6 steps): 29 s on 4 vCPUs (Intel Xeon)"}], "GGAs": [{"method": "AM05", "program": "VASP 6.6.1", "caution": "Some of these results are doubtful; see the notes after them.", "values": {"volume": 57.17, "a": 4.367, "c": 10.385}}, {"method": "BLYP", "program": "our DFT code", "caution": "Some of these results are doubtful; see the notes after them.", "values": {"volume": 69.99, "a": 4.564, "c": 11.639}, "vCPU_hours": 0.41, "longest_run": "Our DFT code, BLYP relaxation (3 atoms, 108 k-points, 29 steps): 2.6 min on 4 vCPUs (Intel Xeon)"}, {"method": "PBE", "program": "VASP 6.6.1", "values": {"volume": 42.88, "a": 4.427, "c": 7.58}}, {"method": "PBE", "program": "our DFT code", "values": {"volume": 42.92, "a": 4.427, "c": 7.586}, "vCPU_hours": 0.12, "longest_run": "Our DFT code, PBE relaxation (3 atoms, 108 k-points, 12 steps): 49 s on 4 vCPUs (Intel Xeon)"}, {"method": "PBEsol", "program": "our DFT code", "values": {"volume": 37.34, "a": 4.336, "c": 6.879}, "vCPU_hours": 0.11, "longest_run": "Our DFT code, PBEsol relaxation (3 atoms, 450 k-points, 5 steps): 27 s on 4 vCPUs (Intel Xeon)"}, {"method": "PBEsol", "program": "VASP 6.6.1", "values": {"volume": 37.34, "a": 4.338, "c": 6.874}}, {"method": "revPBE", "program": "our DFT code", "caution": "Some of these results are doubtful; see the notes after them.", "values": {"volume": 56.43, "a": 4.479, "c": 9.747}, "vCPU_hours": 0.26, "longest_run": "Our DFT code, revPBE relaxation (3 atoms, 108 k-points, 23 steps): 2.0 min on 4 vCPUs (Intel Xeon)"}, {"method": "RPBE", "program": "our DFT code", "caution": "Some of these results are doubtful; see the notes after them.", "values": {"volume": 52.53, "a": 4.495, "c": 9.005}, "vCPU_hours": 0.24, "longest_run": "Our DFT code, RPBE relaxation (3 atoms, 108 k-points, 17 steps): 82 s on 4 vCPUs (Intel Xeon)"}], "GGAs with dispersion forces": [{"method": "BEEF-vdW", "program": "VASP 6.6.1", "values": {"volume": 43.35, "a": 4.465, "c": 7.534}}, {"method": "optB86b-vdW", "program": "VASP 6.6.1", "values": {"volume": 38.11, "a": 4.367, "c": 6.923}}, {"method": "optB88-vdW", "program": "VASP 6.6.1", "values": {"volume": 39.03, "a": 4.404, "c": 6.972}}, {"method": "PBE+D3", "program": "our DFT code", "values": {"volume": 37.19, "a": 4.343, "c": 6.831}, "vCPU_hours": 0.096, "longest_run": "Our DFT code, PBE+D3 relaxation (3 atoms, 450 k-points, 5 steps): 28 s on 4 vCPUs (Intel Xeon)"}, {"method": "rev-vdW-DF2", "program": "VASP 6.6.1", "values": {"volume": 38.28, "a": 4.377, "c": 6.919}}, {"method": "revPBE+D3", "program": "our DFT code", "values": {"volume": 36.2, "a": 4.311, "c": 6.746}, "vCPU_hours": 0.11, "longest_run": "Our DFT code, revPBE+D3 relaxation (3 atoms, 450 k-points, 6 steps): 35 s on 4 vCPUs (Intel Xeon)"}, {"method": "rVV10", "program": "VASP 6.6.1", "values": {"volume": 39.37, "a": 4.444, "c": 6.907}}, {"method": "vdW-DF-cx", "program": "VASP 6.6.1", "values": {"volume": 37.27, "a": 4.336, "c": 6.868}}, {"method": "vdW-DF2", "program": "VASP 6.6.1", "values": {"volume": 43.58, "a": 4.575, "c": 7.212}}, {"method": "vdW-DF3-opt2", "program": "VASP 6.6.1", "values": {"volume": 37.86, "a": 4.368, "c": 6.875}}], "meta-GGAs": [{"method": "LAK", "program": "VASP 6.6.1", "values": {"volume": 42.26, "a": 4.507, "c": 7.207}}, {"method": "MS2", "program": "VASP 6.6.1", "values": {"volume": 39.54, "a": 4.349, "c": 7.242}}, {"method": "OFR2", "program": "VASP 6.6.1", "values": {"volume": 38.16, "a": 4.341, "c": 7.016}}, {"method": "revTPSS", "program": "VASP 6.6.1", "values": {"volume": 39.93, "a": 4.357, "c": 7.286}}, {"method": "r²SCAN", "program": "our DFT code", "values": {"volume": 40.57, "a": 4.397, "c": 7.27}, "vCPU_hours": 0.13, "longest_run": "Our DFT code, r²SCAN relaxation (3 atoms, 108 k-points, 8 steps): 28 s on 4 vCPUs (Intel Xeon)"}, {"method": "r²SCAN", "program": "VASP 6.6.1", "values": {"volume": 40.57, "a": 4.396, "c": 7.272}}, {"method": "r²SCAN", "program": "ABINIT 10.8.3", "values": {"volume": 40.51, "a": 4.397, "c": 7.259}}, {"method": "r²SCAN+D3", "program": "our DFT code", "values": {"volume": 38.61, "a": 4.363, "c": 7.025}, "vCPU_hours": 0.26, "longest_run": "Our DFT code, r²SCAN+D3 relaxation (3 atoms, 450 k-points, 4 steps): 99 s on 4 vCPUs (Intel Xeon)"}, {"method": "r²SCAN+D4", "program": "our DFT code", "values": {"volume": 39.05, "a": 4.373, "c": 7.075}, "vCPU_hours": 0.26, "longest_run": "Our DFT code, r²SCAN+D4 relaxation (3 atoms, 450 k-points, 4 steps): 2.1 min on 4 vCPUs (Intel Xeon)"}, {"method": "r²SCAN+rVV10", "program": "our DFT code", "values": {"volume": 38.43, "a": 4.357, "c": 7.012}, "vCPU_hours": 0.23, "longest_run": "Our DFT code, r²SCAN+rVV10 relaxation (3 atoms, 450 k-points, 4 steps): 1.7 min on 4 vCPUs (Intel Xeon)"}, {"method": "r²SCAN-L", "program": "VASP 6.6.1", "values": {"volume": 40.63, "a": 4.397, "c": 7.279}}, {"method": "SCAN", "program": "VASP 6.6.1", "values": {"volume": 39.53, "a": 4.377, "c": 7.149}}], "hybrid functionals": [{"method": "B3LYP", "program": "our DFT code", "caution": "Some of these results are doubtful; see the notes after them.", "values": {"volume": 62.62, "a": 4.501, "c": 10.71}, "vCPU_hours": 2.0, "longest_run": "Our DFT code, B3LYP relaxation (3 atoms, 75 k-points, 22 steps): 4.0 min on 16 vCPUs (Intel Xeon)"}, {"method": "HSE06", "program": "our DFT code", "values": {"volume": 41.2, "a": 4.384, "c": 7.425}, "vCPU_hours": 0.77, "longest_run": "Our DFT code, HSE06 relaxation (3 atoms, 75 k-points, 8 steps): 78 s on 16 vCPUs (Intel Xeon)"}, {"method": "HSE06", "program": "VASP 6.6.1", "values": {"volume": 42.77, "a": 4.381, "c": 7.719}}, {"method": "HSE06+D3", "program": "our DFT code", "values": {"volume": 35.57, "a": 4.285, "c": 6.71}, "vCPU_hours": 1.3, "longest_run": "Our DFT code, HSE06+D3 relaxation (3 atoms, 75 k-points, 6 steps): 3.3 min on 16 vCPUs (Intel Xeon)"}, {"method": "HSEsol", "program": "our DFT code", "values": {"volume": 37.54, "a": 4.329, "c": 6.94}, "vCPU_hours": 2.0, "longest_run": "Our DFT code, HSEsol relaxation (3 atoms, 75 k-points, 7 steps): 4.5 min on 16 vCPUs (Intel Xeon)"}, {"method": "PBE0", "program": "our DFT code", "values": {"volume": 41.13, "a": 4.382, "c": 7.419}, "vCPU_hours": 1.5, "longest_run": "Our DFT code, PBE0 relaxation (3 atoms, 75 k-points, 8 steps): 3.6 min on 16 vCPUs (Intel Xeon)"}, {"method": "r²SCAN0", "program": "our DFT code", "values": {"volume": 39.89, "a": 4.369, "c": 7.237}, "vCPU_hours": 0.97, "longest_run": "Our DFT code, r²SCAN0 relaxation (3 atoms, 75 k-points, 5 steps): 2.6 min on 16 vCPUs (Intel Xeon)"}, {"method": "r²SCANh", "program": "our DFT code", "values": {"volume": 40.22, "a": 4.386, "c": 7.244}, "vCPU_hours": 0.51, "longest_run": "Our DFT code, r²SCANh relaxation (3 atoms, 75 k-points, 5 steps): 57 s on 16 vCPUs (Intel Xeon)"}]}, "notes_on_the_results": {"notes_on_several_methods": [{"methods": ["AM05", "BLYP", "revPBE", "RPBE", "B3LYP"], "note": "Its relaxation moved far from the starting structure, so its bonding may differ from the real crystal's."}, {"methods": ["AM05", "BLYP", "revPBE", "RPBE", "B3LYP"], "note": "Its layers, chains or molecules are all but unbound in this functional, so its volume probably depends on where the relaxation stopped."}]}}